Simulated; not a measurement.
{"material": "Al0.67Sc0.33N with B on 12.5% of the cation sites, stress-free", "series": ["Wurtzites with 6 B on cation sites, in a cell of 48 formula units, stress-free: the host changes", "Al0.67Sc0.33N with n B on cation sites, in a cell of 48 formula units, stress-free: the number n changes", "Al0.67Sc0.33N with 6 X on cation sites, in a cell of 48 formula units, stress-free: the element X changes"], "method": "Plane-wave PAW DFT in our DFT code, with static nuclei, in a neutral periodic cell of 48 formula units, Al26Sc16B6N48. Structures were searched with the learned potential PET-MAD, which also proposed the steps, and relaxed on r²SCAN+rVV10's forces at the k-point (¼, ¼, ¼). Values in r²SCAN, PBEsol and LDA are each relaxed again in that functional, on its own lattice, and HSE06's are single points on the r²SCAN+rVV10 structures. Energies, gaps and charges are taken on four k-points that include Γ, after a search for lower electronic states, which also tries spin in the main method, and in the others if the gap is narrow. A gap is between the last filled and the first empty level there, a defect's included. The smooth cutoff is centred at 570 eV, or 510 eV in HSE06. The cell's size and c/a are free, and it keeps its hexagonal shape. The cations are in one fixed quasi-random arrangement. Coordinations are Hoppe's effective ones, with their weighted bond lengths. The dopants' and vacancies' sites aren't searched again in the reversed state, so it can differ in energy. Uniform reversal is a climbing elastic band on which the columns of atoms along c are held in step. The atoms are otherwise free. A barrier is its top over the starting state. That top wasn't tested for a second unstable direction, so a lower way may lie beside it. The polarisation is half the charge that a reversal moves along c, by Berry phases. Those phases, and the images' and the reversed state's energies, are at (¼, ¼, ¼). The steepest slope is the field along c at which the band's own path would run downhill throughout. Nothing is relaxed in a field, so it only estimates the intrinsic coercive field. Real films switch by nuclei and moving walls, at lower fields. The free path holds no atoms, and its barrier depends on the cell's size. It was searched with PET-MAD, on which its way between the saddles rests. The other methods have only the saddle that is highest in the main one.", "known_errors": ["The checks against measurements give mean differences, for r²SCAN+rVV10 unless another method is named. Our marks were set beforehand. A value's is in brackets, and changes between compositions or stresses have to be within 50% of their size, with 80% going the right way.", "The polarisation, against the remanent one of AlScN, AlBN, AlYN, AlGdN, GaScN and ZnMgO films: 7% off on 15 values (mark 10%); the changes are 37% off; 6 of 6 go the right way. This met our marks.", "The steepest slope of a uniform reversal's energy against its polarisation, in stress-free cells, against alloy films' coercive fields: 4.0 times as large on 9 values (mark 50%). This missed our marks. In clamped AlScN it's 6 times. Films switch by nuclei and moving walls.", "That slope's relative changes, against those of coercive fields: the changes are 39% off; 12 of 14 go the right way. This met our marks.", "Barriers have no measured values. Other dopants weren't checked, nor the effects of vacancies.", "VASP's r²SCAN+rVV10 differs by 1% on 6 barriers (of 228 meV per formula unit on average).", "In undoped crystals, on 24 barriers (of 409 meV per formula unit on average), the differences from the RPA are 3% for r²SCAN+rVV10, 4% for r²SCAN, 8% for PBEsol, 4% for LDA and 2% for HSE06.", "The free path is searched twice, the second time harder, and the lower sound one is kept. ", "Our DFT code warns that the Berry phases' mesh is coarse, but 2×2×4 k-points changed 7 polarisations by 0.2% at most.", "Another quasi-random arrangement of the dopants changed 12 uniform barriers by 4% on average, and 19 meV per formula unit at most."], "starting_state": {"r²SCAN+rVV10": {"a_A": 3.239, "c_A": 4.891, "c_over_a": 1.51, "mean_u": 0.4077, "least_and_most_buckling_of_a_column_A": [-0.13, 0.79], "volume_per_cation_site_A3": 22.22, "by_element": {"Al": {"coordination": 4.0, "bond_A": 1.899, "bader_charge_e": 2.49}, "Sc": {"coordination": 4.1, "bond_A": 2.096, "bader_charge_e": 1.89}, "B": {"coordination": 2.9, "bond_A": 1.501, "bader_charge_e": 2.25}, "N": {"coordination": 2.9, "bond_A": 1.796, "bader_charge_e": -2.26}}}, "gap_eV": {"r²SCAN+rVV10": 2.58, "HSE06": 3.43}}, "uniform_reversal": {"by the layered hexagonal structure": {"motion": "Each buckled layer flattens, and buckles the other way.", "barrier_meV_per_formula_unit": {"r²SCAN+rVV10": 166.8, "r²SCAN": 173.6, "PBEsol": 159.1, "LDA": 148.4, "HSE06": 169.7}, "polarisation_uC_per_cm2": {"r²SCAN+rVV10": 100.0, "r²SCAN": 101.0, "PBEsol": 99.7, "LDA": 98.8}, "steepest_slope_as_a_field_there_and_back_MV_per_cm": {"PBEsol": [28.5, 26.6], "LDA": [24.1, 24.8]}, "reversed_state's_energy_meV_per_formula_unit": {"r²SCAN+rVV10": 56.3, "r²SCAN": 58.4, "PBEsol": 39.0, "LDA": 36.8}, "no_field": "In r²SCAN+rVV10 and r²SCAN the band takes another way, or is too irregular for one.", "r²SCAN+rVV10": {"anions'_mean_travel_against_the_cations_A": 0.918, "effective_charge_of_an_anion_over_that_travel_e": -3.02, "images": {"charge_switched_uC_per_cm2": [0.0, 6.8, 15.2, 23.6, 40.6, 69.0, 101.1, 142.1, 169.4, 188.3, 195.5, 199.2, 200.0], "energy_meV_per_formula_unit": [0.0, 5.9, 25.4, 64.5, 101.0, 149.2, 166.4, 149.7, 121.0, 96.2, 90.6, 66.9, 56.3], "largest_force_left_eV_per_A": 0.07}}, "top": {"r²SCAN+rVV10": {"a_A": 3.373, "c_A": 4.35, "c_over_a": 1.29, "mean_u": 0.5025, "least_and_most_buckling_of_a_column_A": [-0.35, 0.35], "volume_per_cation_site_A3": 21.43, "by_element": {"Al": {"coordination": 4.2, "bond_A": 1.949, "bader_charge_e": 2.51}, "Sc": {"coordination": 4.7, "bond_A": 2.108, "bader_charge_e": 1.88}, "B": {"coordination": 2.8, "bond_A": 1.505, "bader_charge_e": 2.21}, "N": {"coordination": 3.3, "bond_A": 1.848, "bader_charge_e": -2.26}}}, "gap_eV": {"r²SCAN+rVV10": 1.8, "HSE06": 2.62}}}}, "lowest_free_path_found": {"search": "PET-MAD relaxed 10 paths, towards 1 reversed state. The one that was kept, by its r²SCAN+rVV10 top, began as the route by the layered hexagonal structure, taken as a moving front. It has 22 high summits in PET-MAD, of which r²SCAN+rVV10 refined 1.", "barrier_meV_per_formula_unit": {"r²SCAN+rVV10": 63.8, "r²SCAN": 63.0, "PBEsol": 56.3, "HSE06": 61.6}, "r²SCAN+rVV10": {"barrier_eV_per_cell": 3.06, "barrier_over_the_lowest_uniform_one": 0.38, "columns_at_the_top": {"under a fifth of the way": 3, "on their way": 0, "over four fifths of the way": 21}}, "top": {"r²SCAN+rVV10": {"a_A": 3.255, "c_A": 4.865, "c_over_a": 1.495, "mean_u": 0.5668, "least_and_most_buckling_of_a_column_A": [-0.74, 0.76], "volume_per_cation_site_A3": 22.32, "by_element": {"Al": {"coordination": 3.9, "bond_A": 1.898, "bader_charge_e": 2.49}, "Sc": {"coordination": 4.0, "bond_A": 2.087, "bader_charge_e": 1.89}, "B": {"coordination": 3.0, "bond_A": 1.518, "bader_charge_e": 2.23}, "N": {"coordination": 3.0, "bond_A": 1.814, "bader_charge_e": -2.26}}}, "gap_eV": {"r²SCAN+rVV10": 2.8, "HSE06": 3.66}}}, "changes": {"from": "AlN with Sc on 33.3% of the cation sites, stress-free", "the barrier to uniform reversal by the layered hexagonal structure, in meV per formula unit": {"r²SCAN+rVV10": 85.0, "r²SCAN": 82.4, "PBEsol": 106.4, "LDA": 102.4, "HSE06": 89.4, "methods_agree_on_the_sign": "yes"}, "the barrier on the lowest free path found, in meV per formula unit": {"r²SCAN+rVV10": 3.8, "r²SCAN": 4.9, "PBEsol": -0.6, "HSE06": 4.7, "methods_agree_on_the_sign": "too close to tell among these, but there is no value in LDA"}, "the polarisation that reverses by the layered hexagonal structure, in μC/cm²": {"r²SCAN+rVV10": -10.5, "r²SCAN": -10.3, "PBEsol": -8.7, "LDA": -9.8, "methods_agree_on_the_sign": "yes"}}, "r²SCAN+rVV10_structure_at_the_top_by_the_layered_hexagonal_structure": {"cell_A": [[10.118, 0.0, 0.0], [0.0, 11.683, 0.0], [0.0, 0.0, 8.701]], "fractional_positions": {"Al": "0.0031 0.0109 0.9700; 0.1678 0.2523 0.0223; 0.9912 0.1607 0.2183; 0.0018 0.0161 0.4798; 0.9954 0.1854 0.7303; 0.1592 0.9224 0.2268; 0.9852 0.5037 0.4744; 0.9921 0.6696 0.7240; 0.1615 0.9257 0.7230; 0.3359 0.1655 0.2464; 0.5024 0.4113 0.2445; 0.5117 0.2467 0.4789; 0.3413 0.4994 0.9663; 0.5046 0.7403 0.9733; 0.5106 0.9167 0.2343; 0.5117 0.7507 0.4867; 0.5149 0.9129 0.7233; 0.8363 0.2439 0.9845; 0.6719 0.1622 0.2318; 0.6784 0.0019 0.4786; 0.8334 0.2589 0.4645; 0.6721 0.1670 0.7231; 0.8498 0.9124 0.2531; 0.6868 0.4883 0.4738; 0.6824 0.6526 0.7361; 0.8400 0.9167 0.7028", "Sc": "0.1649 0.4306 0.2321; 0.0229 0.4831 0.9266; 0.1604 0.7561 0.9742; 0.1370 0.7535 0.4701; 0.3402 0.9991 0.9761; 0.5031 0.2560 0.9858; 0.3417 0.9965 0.4791; 0.3158 0.1840 0.7137; 0.5308 0.4197 0.7300; 0.3350 0.6686 0.2331; 0.3319 0.4872 0.5013; 0.3345 0.6733 0.7241; 0.6807 0.9962 0.9774; 0.8394 0.4261 0.1903; 0.8348 0.7522 0.9728; 0.6840 0.6742 0.2352", "B": "0.1117 0.2622 0.4243; 0.1131 0.3888 0.6490; 0.9991 0.6734 0.1834; 0.7988 0.3941 0.7814; 0.6156 0.5238 0.0436; 0.8262 0.6921 0.4890", "N": "0.0011 0.0054 0.2303; 0.1550 0.2403 0.2396; 0.0046 0.1840 0.4700; 0.1357 0.3838 0.4690; 0.0027 0.0189 0.7204; 0.1404 0.2781 0.7080; 0.0042 0.1734 0.9794; 0.1921 0.4082 0.9935; 0.0048 0.5439 0.2311; 0.1349 0.7494 0.2220; 0.9552 0.6614 0.5108; 0.1540 0.9263 0.4719; 0.0500 0.4987 0.6879; 0.1456 0.7630 0.7242; 0.9991 0.6550 0.9707; 0.1581 0.9302 0.9788; 0.3401 0.9950 0.2301; 0.5067 0.2477 0.2370; 0.3471 0.1729 0.4717; 0.5231 0.4124 0.4776; 0.3373 0.9909 0.7272; 0.5104 0.2453 0.7282; 0.3225 0.1743 0.9916; 0.5169 0.4396 0.9951; 0.3471 0.4947 0.2406; 0.5106 0.7583 0.2414; 0.3350 0.6749 0.4810; 0.5228 0.9107 0.4850; 0.3548 0.5009 0.7312; 0.5252 0.7450 0.7200; 0.3411 0.6644 0.9805; 0.5120 0.8971 0.9742; 0.6751 0.9970 0.2368; 0.8337 0.2427 0.2212; 0.6767 0.1678 0.4772; 0.8405 0.4141 0.4549; 0.6760 0.0030 0.7205; 0.8251 0.2693 0.7280; 0.6769 0.1697 0.9793; 0.8390 0.4030 0.9575; 0.6547 0.5002 0.2176; 0.8692 0.7464 0.2246; 0.6913 0.6576 0.4862; 0.8442 0.9318 0.4796; 0.7198 0.4887 0.7197; 0.8266 0.7528 0.7395; 0.6516 0.6384 0.9836; 0.8563 0.9225 0.9762"}}, "notes_on_the_results": {"doubts": ["In LDA no saddle was found near the free path's top, so it has no value there."]}, "run_times": ["one route's r²SCAN+rVV10 relaxations and elastic bands in our DFT code, with starts and steps from PET-MAD (96 atoms): 911 s on 8 vCPUs (AMD EPYC).", "a search for paths with PET-MAD, and its r²SCAN+rVV10 saddles in our DFT code, 2 runs (96 atoms): 2,483 to 5,761 s each on 16 vCPUs (AMD EPYC).", "r²SCAN+rVV10 single points in our DFT code, with a search for lower electronic states and Bader charges (96 atoms): 470 s on 16 vCPUs (AMD EPYC).", "the phases, bands and saddle relaxed again in r²SCAN, in our DFT code, with steps from PET-MAD (96 atoms): 840 s on 8 vCPUs (AMD EPYC).", "r²SCAN single points in our DFT code, with a search for lower electronic states (96 atoms): 166 s on 16 vCPUs (AMD EPYC).", "the phases, bands and saddle relaxed again in PBEsol, in our DFT code, with steps from PET-MAD (96 atoms): 921 s on 8 vCPUs (AMD EPYC).", "PBEsol single points in our DFT code, with a search for lower electronic states (96 atoms): 54 s on 16 vCPUs (AMD EPYC).", "the phases, bands and saddle relaxed again in LDA, in our DFT code, with steps from PET-MAD (96 atoms): 1,026 s on 8 vCPUs (AMD EPYC).", "LDA single points in our DFT code, with a search for lower electronic states (96 atoms): 37 s on 16 vCPUs (AMD EPYC).", "HSE06 single points in our DFT code, with a search for lower electronic states (96 atoms): 38 s on one H200.", "r²SCAN+rVV10 single points in our DFT code, with a search for lower electronic states and Berry phases (96 atoms): 291 s on 16 vCPUs (AMD EPYC).", "r²SCAN single points in our DFT code, with a search for lower electronic states and Berry phases (96 atoms): 321 s on 16 vCPUs (AMD EPYC).", "PBEsol single points in our DFT code, with a search for lower electronic states and Berry phases (96 atoms): 74 s on 16 vCPUs (AMD EPYC).", "LDA single points in our DFT code, with a search for lower electronic states and Berry phases (96 atoms): 70 s on 16 vCPUs (AMD EPYC)."]}